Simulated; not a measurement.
{"material": "monolayer BiOI on Zn(10-10)", "family": "contacts to monolayer semiconductors", "design": {"channel": "BiOI", "contact": "Zn", "face": "(10-10)"}, "system": "monolayer BiOI on Zn(10-10)", "channel": "BiOI", "contact": "Zn", "contact_structure": "hcp", "contact_face": "(10-10)", "method": "One unstrained sheet on a slab of the contact, relaxed in r²SCAN+rVV10 by our DFT code, with 0.1 eV of Gaussian smearing, from a structure that the learned potential PET-MAD had chosen and relaxed. The Fermi level and the electrostatic potential are from r²SCAN+rVV10 single points in our DFT code. The work of separation is from r²SCAN+rVV10 single points on the whole and its two parts, in our DFT code. The free sheet's HSE06 band edges, from our DFT code, with spin–orbit shifts from HSE06 runs with and without the coupling in our DFT code, are placed by the electrostatic potential at the sheet's innermost atoms. The values are the cells' weighted mean. The check against measurements used spin–orbit shifts from r²SCAN+rVV10 in VASP, and wasn't repeated with the shifts that are used here.", "check_against_measurements": {"summary": "Against published spectra of 18 monolayers on clean conductors (such as those of Bruix et al.), hole barriers were 0.20 eV off (root mean square, and 0.64 at worst), and the change from one channel to another 0.13 eV off, while three monolayer transistors' electron barriers (Xing et al. and Liu et al.) were 0.16 to 0.63 eV under the calculated ones. The change from one contact to another is much less sure: in those spectra it was 0.23 eV off, no better than predicting no change (0.20), and in devices, mostly of thicker flakes that were calculated as one sheet, it was 0.34 eV off against 0.42, a gain that rests on one laboratory's series, with only 5 of 14 large calculated changes measured at half their size or more. One more measured contact gave no result, as its relaxation didn't settle. A later comparison, with one spectrum each of MoSSe, WSSe, PtTe₂, phosphorene, arsenene and PbI₂ (such as that of Sakano et al.), was worse: their hole barriers were 0.38 eV off (0.73 for phosphorene), and a change of channel 0.41 eV, against 0.73 for predicting none. Beyond those, only the dichalcogenides of Mo and W, PtSe₂, InSe and GaSe were compared. The other properties, the metallic compounds and most of the other contacts weren't.", "properties": {"electron barrier": {"bar": "missed, with an error of 0.23 eV in a change of contact in spectra, against 0.20 for predicting no change, though it met the bar in devices and, over all the spectra, for a change of channel", "least_change_taken_as_resolved": "0.45 eV"}, "hole barrier": {"bar": "missed, with an error of 0.23 eV in a change of contact in spectra, against 0.20 for predicting no change, though it met the bar in devices and, over all the spectra, for a change of channel", "least_change_taken_as_resolved": "0.45 eV"}}, "failed": {"a barrier's change between two contacts, against spectra": "an error in a change of 0.23 eV, against a bar of 0.40 and 0.20 for predicting no change, though it beat that against devices"}}, "limits": "This is an ideal, clean and static contact to an undoped sheet, unlike a metal that is evaporated straight onto one. The free sheet's edges are moved rigidly, which leaves out the contact's screening of the gap and the mixing of their states. Barriers read from transistors can be far lower. Only pure Fe, Co and Ni have spin, and no charge density wave is looked for, though a contact's free top layer can relax into one. The sheet can shift one thin slab's work function by up to about 0.3 eV.", "caution": "Some of these results are doubtful; see the notes after them.", "definitions": "The electron barrier is the sheet's conduction edge less the Fermi level, and the hole barrier the Fermi level less its valence edge. The spacing is between the two facing planes of atoms. The work of separation parts the two without letting either relax.", "free_sheet": {"structure": "matlockite type", "lattice_A": [3.984, 3.984], "ionisation_energy_eV": 6.767, "electron_affinity_eV": 4.824}, "values": {"electron_barrier_eV": -0.405, "hole_barrier_eV": 2.348, "work_function_of_slab_underside_eV": null, "vacuum_level_change_on_adding_sheet_eV": null, "rigid_work_of_separation_J_per_m2": null, "spacing_between_outer_planes_A": null}, "cells": [{"contact_thickness": "8 planes", "contact_strains": [0.0196, -0.0297], "area_A2": 111.13, "weight": 0.5, "values": {"electron_barrier_eV": -0.395, "hole_barrier_eV": 2.338, "work_function_of_slab_underside_eV": null, "vacuum_level_change_on_adding_sheet_eV": null, "rigid_work_of_separation_J_per_m2": null, "spacing_between_outer_planes_A": null}, "largest_force_eV_per_A": 0.019, "structure_from_learned_potential": {"cell_A": [[3.984, 7.969, 0.0], [-11.953, 3.984, 0.0], [0.0, 0.0, 30.748]], "symbols": ["Bi", "I", "Bi", "O", "O", "I", "Bi", "I", "Bi", "O", "O", "I", "Bi", "I", "Bi", "O", "O", "I", "Bi", "I", "Bi", "O", "O", "I", "Bi", "I", "Bi", "O", "O", "I", "Bi", "I", "Bi", "O", "O", "I", "Bi", "I", "Bi", "O", "O", "I", "Zn", "Zn", "Zn", "Zn", "Zn", "Zn", "Zn", "Zn", "Zn", "Zn", "Zn", "Zn", "Zn", "Zn", "Zn", "Zn", "Zn", "Zn", "Zn", "Zn", "Zn", "Zn", "Zn", "Zn", "Zn", "Zn", "Zn", "Zn", "Zn", "Zn", "Zn", "Zn", "Zn", "Zn", "Zn", "Zn", "Zn", "Zn", "Zn", "Zn", "Zn", "Zn", "Zn", "Zn", "Zn", "Zn", "Zn", "Zn", "Zn", "Zn", "Zn", "Zn", "Zn", "Zn", "Zn", "Zn", "Zn", "Zn", "Zn", "Zn", "Zn", "Zn", "Zn", "Zn", "Zn", "Zn", "Zn", "Zn", "Zn", "Zn", "Zn", "Zn"], "positions_A": [[-11.792, 8.058, 21.887], [-9.799, 10.046, 23.745], [-9.803, 10.048, 19.451], [-11.791, 10.047, 20.646], [-9.798, 8.054, 20.644], [-11.79, 8.054, 17.509], [-11.792, 12.042, 21.888], [-9.799, 14.03, 23.746], [-9.805, 14.035, 19.454], [-11.791, 14.032, 20.646], [-9.8, 12.04, 20.643], [-11.79, 12.034, 17.51], [-7.805, 8.06, 21.887], [-5.815, 10.047, 23.746], [-5.815, 10.047, 19.451], [-7.806, 10.047, 20.645], [-5.813, 8.055, 20.645], [-7.8, 8.054, 17.509], [-7.808, 12.042, 21.886], [-5.815, 14.03, 23.745], [-5.815, 14.032, 19.454], [-7.806, 14.031, 20.643], [-5.814, 12.041, 20.644], [-7.804, 12.034, 17.51], [-3.822, 4.075, 21.889], [-1.83, 6.061, 23.748], [-1.833, 6.066, 19.451], [-3.822, 6.062, 20.648], [-1.83, 4.069, 20.644], [-3.819, 4.069, 17.506], [-3.823, 8.057, 21.888], [-1.83, 10.046, 23.747], [-1.834, 10.05, 19.453], [-3.821, 10.048, 20.648], [-1.83, 8.056, 20.645], [-3.819, 8.052, 17.511], [-3.822, 12.042, 21.89], [-1.83, 14.031, 23.748], [-1.831, 14.03, 19.452], [-3.821, 14.032, 20.646], [-1.83, 12.04, 20.646], [-3.819, 12.038, 17.508], [2.161, 6.012, 14.147], [-2.711, 8.675, 14.231], [-0.056, 4.7, 14.327], [-4.938, 7.344, 14.224], [-2.257, 3.347, 14.191], [0.378, -0.628, 14.354], [-7.142, 6.014, 14.191], [-4.482, 2.034, 14.188], [-9.373, 4.693, 14.189], [-7.368, 8.686, 14.326], [-0.285, 7.342, 14.31], [2.377, 3.354, 14.184], [-2.482, 6.008, 14.159], [0.165, 2.03, 14.196], [-5.159, 10.005, 14.158], [-4.717, 4.702, 14.251], [-2.054, 0.702, 14.185], [-6.916, 3.35, 14.262], [2.878, 7.305, 11.825], [-5.977, 1.992, 11.825], [0.664, 5.977, 11.825], [-4.206, 8.633, 11.825], [-1.55, 4.648, 11.825], [-10.847, 4.648, 11.825], [-6.419, 7.305, 11.825], [-3.763, 3.32, 11.825], [-8.633, 5.977, 11.825], [-6.641, 9.961, 11.823], [0.443, 8.633, 11.823], [-8.854, 8.633, 11.823], [-1.771, 7.305, 11.823], [0.885, 3.32, 11.823], [-8.412, 3.32, 11.823], [-3.984, 5.977, 11.823], [-1.328, 1.992, 11.823], [-6.198, 4.648, 11.823], [-11.953, 3.984, 9.436], [-4.87, 2.656, 9.436], [1.771, 6.641, 9.436], [-3.099, 9.297, 9.436], [-0.443, 5.313, 9.436], [-9.74, 5.313, 9.436], [-5.313, 7.969, 9.436], [-2.656, 3.984, 9.436], [-7.526, 6.641, 9.436], [-5.534, 10.625, 9.436], [-2.435, 1.328, 9.436], [-7.748, 9.297, 9.436], [-0.664, 7.969, 9.436], [1.992, 3.984, 9.436], [-7.305, 3.984, 9.436], [-2.878, 6.641, 9.436], [-0.221, 2.656, 9.436], [-5.091, 5.313, 9.436], [-10.847, 4.648, 7.0], [-3.763, 3.32, 7.0], [2.878, 7.305, 7.0], [-5.977, 1.992, 7.0], [0.664, 5.977, 7.0], [-8.633, 5.977, 7.0], [-4.206, 8.633, 7.0], [-1.55, 4.648, 7.0], [-6.419, 7.305, 7.0], [-8.412, 3.32, 7.003], [-1.328, 1.992, 7.003], [-6.641, 9.961, 7.003], [0.443, 8.633, 7.003], [-8.854, 8.633, 7.003], [-6.198, 4.648, 7.003], [-1.771, 7.305, 7.003], [0.885, 3.32, 7.003], [-3.984, 5.977, 7.003]]}, "structure_after_dft": {"cell_A": [[3.984, 7.969, 0.0], [-11.953, 3.984, 0.0], [0.0, 0.0, 30.748]], "symbols": ["Bi", "I", "Bi", "O", "O", "I", "Bi", "I", "Bi", "O", "O", "I", "Bi", "I", "Bi", "O", "O", "I", "Bi", "I", "Bi", "O", "O", "I", "Bi", "I", "Bi", "O", "O", "I", "Bi", "I", "Bi", "O", "O", "I", "Bi", "I", "Bi", "O", "O", "I", "Zn", "Zn", "Zn", "Zn", "Zn", "Zn", "Zn", "Zn", "Zn", "Zn", "Zn", "Zn", "Zn", "Zn", "Zn", "Zn", "Zn", "Zn", "Zn", "Zn", "Zn", "Zn", "Zn", "Zn", "Zn", "Zn", "Zn", "Zn", "Zn", "Zn", "Zn", "Zn", "Zn", "Zn", "Zn", "Zn", "Zn", "Zn", "Zn", "Zn", "Zn", "Zn", "Zn", "Zn", "Zn", "Zn", "Zn", "Zn", "Zn", "Zn", "Zn", "Zn", "Zn", "Zn", "Zn", "Zn", "Zn", "Zn", "Zn", "Zn", "Zn", "Zn", "Zn", "Zn", "Zn", "Zn", "Zn", "Zn", "Zn", "Zn", "Zn", "Zn"], "positions_A": [[-11.792, 8.054, 21.946], [-9.8, 10.046, 23.793], [-9.8, 10.046, 19.509], [-11.792, 10.046, 20.723], [-9.8, 8.053, 20.721], [-11.794, 8.059, 17.638], [-11.793, 12.038, 21.946], [-9.8, 14.03, 23.793], [-9.8, 14.032, 19.511], [-11.792, 14.031, 20.721], [-9.8, 12.039, 20.721], [-11.794, 12.034, 17.637], [-7.807, 8.054, 21.946], [-5.816, 10.047, 23.793], [-5.816, 10.046, 19.509], [-7.807, 10.046, 20.722], [-5.815, 8.054, 20.722], [-7.805, 8.059, 17.637], [-7.808, 12.038, 21.946], [-5.816, 14.031, 23.792], [-5.814, 14.029, 19.511], [-7.808, 14.03, 20.719], [-5.815, 12.04, 20.721], [-7.806, 12.034, 17.639], [-3.823, 4.07, 21.947], [-1.831, 6.061, 23.793], [-1.83, 6.062, 19.509], [-3.824, 6.062, 20.723], [-1.831, 4.068, 20.722], [-3.826, 4.072, 17.637], [-3.823, 8.054, 21.947], [-1.831, 10.046, 23.793], [-1.832, 10.047, 19.51], [-3.823, 10.046, 20.722], [-1.831, 8.054, 20.722], [-3.822, 8.053, 17.636], [-3.823, 12.038, 21.947], [-1.832, 14.03, 23.793], [-1.829, 14.029, 19.51], [-3.823, 14.031, 20.721], [-1.831, 12.038, 20.722], [-3.821, 12.037, 17.637], [2.145, 6.041, 14.096], [-2.727, 8.7, 14.105], [-0.072, 4.719, 14.127], [-4.942, 7.37, 14.109], [-2.282, 3.382, 14.099], [0.374, -0.601, 14.135], [-7.152, 6.041, 14.091], [-4.498, 2.059, 14.092], [-9.37, 4.716, 14.1], [-7.376, 8.701, 14.138], [-0.292, 7.37, 14.124], [2.365, 3.383, 14.094], [-2.504, 6.04, 14.096], [0.152, 2.057, 14.088], [-5.164, 10.027, 14.097], [-4.722, 4.719, 14.113], [-2.063, 0.731, 14.095], [-6.93, 3.381, 14.112], [2.878, 7.305, 11.762], [-5.977, 1.992, 11.762], [0.664, 5.977, 11.762], [-4.206, 8.633, 11.762], [-1.55, 4.648, 11.762], [-10.847, 4.648, 11.762], [-6.419, 7.305, 11.762], [-3.763, 3.32, 11.762], [-8.633, 5.977, 11.762], [-6.641, 9.961, 11.762], [0.443, 8.633, 11.762], [-8.854, 8.633, 11.762], [-1.771, 7.305, 11.762], [0.885, 3.32, 11.762], [-8.412, 3.32, 11.762], [-3.984, 5.977, 11.762], [-1.328, 1.992, 11.762], [-6.198, 4.648, 11.762], [-11.953, 3.984, 9.414], [-4.87, 2.656, 9.414], [1.771, 6.641, 9.414], [-3.099, 9.297, 9.414], [-0.443, 5.313, 9.414], [-9.74, 5.313, 9.414], [-5.313, 7.969, 9.414], [-2.656, 3.984, 9.414], [-7.526, 6.641, 9.414], [-5.534, 10.625, 9.414], [-2.435, 1.328, 9.414], [-7.748, 9.297, 9.414], [-0.664, 7.969, 9.414], [1.992, 3.984, 9.414], [-7.305, 3.984, 9.414], [-2.878, 6.641, 9.414], [-0.221, 2.656, 9.414], [-5.091, 5.313, 9.414], [-10.847, 4.648, 7.027], [-3.763, 3.32, 7.027], [2.878, 7.305, 7.027], [-5.977, 1.992, 7.027], [0.664, 5.977, 7.027], [-8.633, 5.977, 7.027], [-4.206, 8.633, 7.027], [-1.55, 4.648, 7.027], [-6.419, 7.305, 7.027], [-8.412, 3.32, 7.028], [-1.328, 1.992, 7.028], [-6.641, 9.961, 7.028], [0.443, 8.633, 7.028], [-8.854, 8.633, 7.028], [-6.198, 4.648, 7.028], [-1.771, 7.305, 7.028], [0.885, 3.32, 7.028], [-3.984, 5.977, 7.028]]}}, {"contact_thickness": "10 planes", "contact_strains": [0.0196, -0.0297], "area_A2": 111.13, "weight": 0.5, "values": {"electron_barrier_eV": -0.414, "hole_barrier_eV": 2.357, "work_function_of_slab_underside_eV": null, "vacuum_level_change_on_adding_sheet_eV": null, "rigid_work_of_separation_J_per_m2": null, "spacing_between_outer_planes_A": null}, "largest_force_eV_per_A": 0.029, "structure_from_learned_potential": {"cell_A": [[3.984, 7.969, 0.0], [-11.953, 3.984, 0.0], [0.0, 0.0, 33.083]], "symbols": ["Bi", "I", "Bi", "O", "O", "I", "Bi", "I", "Bi", "O", "O", "I", "Bi", "I", "Bi", "O", "O", "I", "Bi", "I", "Bi", "O", "O", "I", "Bi", "I", "Bi", "O", "O", "I", "Bi", "I", "Bi", "O", "O", "I", "Bi", "I", "Bi", "O", "O", "I", "Zn", "Zn", "Zn", "Zn", "Zn", "Zn", "Zn", "Zn", "Zn", "Zn", "Zn", "Zn", "Zn", "Zn", "Zn", "Zn", "Zn", "Zn", "Zn", "Zn", "Zn", "Zn", "Zn", "Zn", "Zn", "Zn", "Zn", "Zn", "Zn", "Zn", "Zn", "Zn", "Zn", "Zn", "Zn", "Zn", "Zn", "Zn", "Zn", "Zn", "Zn", "Zn", "Zn", "Zn", "Zn", "Zn", "Zn", "Zn", "Zn", "Zn", "Zn", "Zn", "Zn", "Zn", "Zn", "Zn", "Zn", "Zn", "Zn", "Zn", "Zn", "Zn", "Zn", "Zn", "Zn", "Zn", "Zn", "Zn", "Zn", "Zn", "Zn", "Zn", "Zn", "Zn", "Zn", "Zn", "Zn", "Zn", "Zn", "Zn", "Zn", "Zn", "Zn", "Zn", "Zn", "Zn", "Zn", "Zn", "Zn", "Zn"], "positions_A": [[-12.995, 11.904, 24.223], [-11.002, 13.892, 26.082], [-11.002, 13.892, 21.787], [-12.992, 13.893, 22.979], [-11.001, 11.9, 22.98], [-12.986, 11.899, 19.842], [-12.993, 15.89, 24.222], [-11.002, 17.876, 26.08], [-11.001, 17.876, 21.786], [-12.992, 17.877, 22.979], [-11.0, 15.885, 22.979], [-12.988, 15.884, 19.844], [-9.011, 11.905, 24.225], [-7.017, 13.891, 26.082], [-7.019, 13.895, 21.786], [-9.009, 13.892, 22.983], [-7.017, 11.9, 22.98], [-9.004, 11.9, 19.841], [-9.009, 15.888, 24.223], [-7.017, 17.876, 26.082], [-7.021, 17.879, 21.787], [-9.008, 17.878, 22.982], [-7.017, 15.886, 22.98], [-9.008, 15.884, 19.845], [-5.026, 7.918, 24.219], [-3.033, 9.907, 26.08], [-3.034, 9.911, 21.789], [-5.025, 9.909, 22.978], [-3.032, 7.918, 22.977], [-5.022, 7.91, 19.846], [-5.025, 11.903, 24.224], [-3.032, 13.891, 26.08], [-3.037, 13.894, 21.787], [-5.025, 13.892, 22.982], [-3.032, 11.899, 22.979], [-5.023, 11.9, 19.843], [-5.025, 15.887, 24.224], [-3.032, 17.875, 26.081], [-3.039, 17.883, 21.789], [-5.024, 17.876, 22.981], [-3.034, 15.886, 22.978], [-5.025, 15.88, 19.842], [2.156, 6.023, 16.523], [-2.731, 8.68, 16.516], [-0.056, 4.699, 16.574], [-4.935, 7.348, 16.727], [-2.284, 3.365, 16.561], [0.4, -0.632, 16.543], [-7.132, 6.017, 16.487], [-4.49, 2.034, 16.537], [-9.349, 4.705, 16.636], [-7.363, 8.675, 16.529], [-0.28, 7.342, 16.648], [2.372, 3.366, 16.656], [-2.5, 6.024, 16.499], [0.176, 2.026, 16.51], [-5.145, 9.996, 16.544], [-4.709, 4.709, 16.669], [-2.064, 0.722, 16.571], [-6.918, 3.358, 16.533], [2.878, 7.305, 14.17], [-5.977, 1.992, 14.17], [0.664, 5.977, 14.17], [-4.206, 8.633, 14.17], [-1.55, 4.648, 14.17], [-10.847, 4.648, 14.17], [-6.419, 7.305, 14.17], [-3.763, 3.32, 14.17], [-8.633, 5.977, 14.17], [-6.641, 9.961, 14.172], [0.443, 8.633, 14.172], [-8.854, 8.633, 14.172], [-1.771, 7.305, 14.172], [0.885, 3.32, 14.172], [-8.412, 3.32, 14.172], [-3.984, 5.977, 14.172], [-1.328, 1.992, 14.172], [-6.198, 4.648, 14.172], [-11.953, 3.984, 11.797], [-4.87, 2.656, 11.797], [1.771, 6.641, 11.797], [-3.099, 9.297, 11.797], [-0.443, 5.313, 11.797], [-9.74, 5.313, 11.797], [-5.313, 7.969, 11.797], [-2.656, 3.984, 11.797], [-7.526, 6.641, 11.797], [-5.534, 10.625, 11.8], [-2.435, 1.328, 11.8], [-7.748, 9.297, 11.8], [-0.664, 7.969, 11.8], [1.992, 3.984, 11.8], [-7.305, 3.984, 11.8], [-2.878, 6.641, 11.8], [-0.221, 2.656, 11.8], [-5.091, 5.313, 11.8], [-10.847, 4.648, 9.437], [-3.763, 3.32, 9.437], [2.878, 7.305, 9.437], [-5.977, 1.992, 9.437], [0.664, 5.977, 9.437], [-8.633, 5.977, 9.437], [-4.206, 8.633, 9.437], [-1.55, 4.648, 9.437], [-6.419, 7.305, 9.437], [-8.412, 3.32, 9.442], [-1.328, 1.992, 9.442], [-6.641, 9.961, 9.442], [0.443, 8.633, 9.442], [-8.854, 8.633, 9.442], [-6.198, 4.648, 9.442], [-1.771, 7.305, 9.442], [0.885, 3.32, 9.442], [-3.984, 5.977, 9.442], [-9.74, 5.313, 7.0], [-2.656, 3.984, 7.0], [-11.953, 3.984, 7.0], [-4.87, 2.656, 7.0], [1.771, 6.641, 7.0], [-7.526, 6.641, 7.0], [-3.099, 9.297, 7.0], [-0.443, 5.313, 7.0], [-5.313, 7.969, 7.0], [-7.305, 3.984, 7.011], [-0.221, 2.656, 7.011], [-5.534, 10.625, 7.011], [-2.435, 1.328, 7.011], [-7.748, 9.297, 7.011], [-5.091, 5.313, 7.011], [-0.664, 7.969, 7.011], [-9.961, 7.969, 7.011], [-2.878, 6.641, 7.011]]}, "structure_after_dft": {"cell_A": [[3.984, 7.969, 0.0], [-11.953, 3.984, 0.0], [0.0, 0.0, 33.083]], "symbols": ["Bi", "I", "Bi", "O", "O", "I", "Bi", "I", "Bi", "O", "O", "I", "Bi", "I", "Bi", "O", "O", "I", "Bi", "I", "Bi", "O", "O", "I", "Bi", "I", "Bi", "O", "O", "I", "Bi", "I", "Bi", "O", "O", "I", "Bi", "I", "Bi", "O", "O", "I", "Zn", "Zn", "Zn", "Zn", "Zn", "Zn", "Zn", "Zn", "Zn", "Zn", "Zn", "Zn", "Zn", "Zn", "Zn", "Zn", "Zn", "Zn", "Zn", "Zn", "Zn", "Zn", "Zn", "Zn", "Zn", "Zn", "Zn", "Zn", "Zn", "Zn", "Zn", "Zn", "Zn", "Zn", "Zn", "Zn", "Zn", "Zn", "Zn", "Zn", "Zn", "Zn", "Zn", "Zn", "Zn", "Zn", "Zn", "Zn", "Zn", "Zn", "Zn", "Zn", "Zn", "Zn", "Zn", "Zn", "Zn", "Zn", "Zn", "Zn", "Zn", "Zn", "Zn", "Zn", "Zn", "Zn", "Zn", "Zn", "Zn", "Zn", "Zn", "Zn", "Zn", "Zn", "Zn", "Zn", "Zn", "Zn", "Zn", "Zn", "Zn", "Zn", "Zn", "Zn", "Zn", "Zn", "Zn", "Zn", "Zn", "Zn"], "positions_A": [[-12.994, 11.9, 24.226], [-11.002, 13.894, 26.075], [-11.0, 13.891, 21.788], [-12.994, 13.893, 22.999], [-11.001, 11.9, 23.001], [-12.99, 11.898, 19.918], [-12.993, 15.885, 24.225], [-11.001, 17.879, 26.074], [-11.003, 17.876, 21.786], [-12.994, 17.877, 23.001], [-11.001, 15.885, 23.001], [-12.992, 15.889, 19.917], [-9.009, 11.9, 24.226], [-7.016, 13.893, 26.075], [-7.017, 13.893, 21.787], [-9.01, 13.892, 23.002], [-7.017, 11.898, 23.0], [-9.011, 11.902, 19.917], [-9.009, 15.885, 24.226], [-7.016, 17.878, 26.075], [-7.019, 17.877, 21.788], [-9.009, 17.877, 23.001], [-7.017, 15.885, 23.002], [-9.009, 15.886, 19.916], [-5.026, 7.915, 24.225], [-3.032, 9.909, 26.074], [-3.033, 9.907, 21.789], [-5.025, 9.908, 22.998], [-3.033, 7.917, 23.0], [-5.024, 7.911, 19.916], [-5.024, 11.901, 24.225], [-3.032, 13.893, 26.074], [-3.033, 13.893, 21.786], [-5.025, 13.893, 23.001], [-3.032, 11.899, 22.999], [-5.029, 11.906, 19.918], [-5.025, 15.885, 24.225], [-3.031, 17.877, 26.074], [-3.034, 17.878, 21.789], [-5.024, 17.877, 23.0], [-3.033, 15.885, 23.0], [-5.028, 15.881, 19.916], [2.146, 6.03, 16.431], [-2.724, 8.689, 16.439], [-0.067, 4.703, 16.448], [-4.937, 7.356, 16.458], [-2.283, 3.372, 16.446], [0.378, -0.618, 16.443], [-7.15, 6.026, 16.436], [-4.492, 2.041, 16.431], [-9.366, 4.707, 16.458], [-7.372, 8.686, 16.438], [-0.287, 7.353, 16.461], [2.366, 3.373, 16.463], [-2.502, 6.029, 16.434], [0.158, 2.04, 16.435], [-5.157, 10.013, 16.431], [-4.716, 4.704, 16.455], [-2.062, 0.721, 16.449], [-6.93, 3.37, 16.439], [2.878, 7.305, 14.122], [-5.977, 1.992, 14.122], [0.664, 5.977, 14.122], [-4.206, 8.633, 14.122], [-1.55, 4.648, 14.122], [-10.847, 4.648, 14.122], [-6.419, 7.305, 14.122], [-3.763, 3.32, 14.122], [-8.633, 5.977, 14.122], [-6.641, 9.961, 14.122], [0.443, 8.633, 14.122], [-8.854, 8.633, 14.122], [-1.771, 7.305, 14.122], [0.885, 3.32, 14.122], [-8.412, 3.32, 14.122], [-3.984, 5.977, 14.122], [-1.328, 1.992, 14.122], [-6.198, 4.648, 14.122], [-11.953, 3.984, 11.793], [-4.87, 2.656, 11.793], [1.771, 6.641, 11.793], [-3.099, 9.297, 11.793], [-0.443, 5.313, 11.793], [-9.74, 5.313, 11.793], [-5.313, 7.969, 11.793], [-2.656, 3.984, 11.793], [-7.526, 6.641, 11.793], [-5.534, 10.625, 11.793], [-2.435, 1.328, 11.793], [-7.748, 9.297, 11.793], [-0.664, 7.969, 11.793], [1.992, 3.984, 11.793], [-7.305, 3.984, 11.793], [-2.878, 6.641, 11.793], [-0.221, 2.656, 11.793], [-5.091, 5.313, 11.793], [-10.847, 4.648, 9.477], [-3.763, 3.32, 9.477], [2.878, 7.305, 9.477], [-5.977, 1.992, 9.477], [0.664, 5.977, 9.477], [-8.633, 5.977, 9.477], [-4.206, 8.633, 9.477], [-1.55, 4.648, 9.477], [-6.419, 7.305, 9.477], [-8.412, 3.32, 9.478], [-1.328, 1.992, 9.478], [-6.641, 9.961, 9.478], [0.443, 8.633, 9.478], [-8.854, 8.633, 9.478], [-6.198, 4.648, 9.478], [-1.771, 7.305, 9.478], [0.885, 3.32, 9.478], [-3.984, 5.977, 9.478], [-9.74, 5.313, 7.1], [-2.656, 3.984, 7.1], [-11.953, 3.984, 7.1], [-4.87, 2.656, 7.1], [1.771, 6.641, 7.1], [-7.526, 6.641, 7.1], [-3.099, 9.297, 7.1], [-0.443, 5.313, 7.1], [-5.313, 7.969, 7.1], [-7.305, 3.984, 7.102], [-0.221, 2.656, 7.102], [-5.534, 10.625, 7.102], [-2.435, 1.328, 7.102], [-7.748, 9.297, 7.102], [-5.091, 5.313, 7.102], [-0.664, 7.969, 7.102], [-9.961, 7.969, 7.102], [-2.878, 6.641, 7.102]]}}], "notes_on_the_results": {"why_null": "Values of work_function_of_slab_underside_eV, vacuum_level_change_on_adding_sheet_eV, rigid_work_of_separation_J_per_m2 and spacing_between_outer_planes_A that aren't known to be sound are left out.", "notes": ["in the first cell, the slab no longer has its crystal's structure, since two of its planes that were built 0.75 Å apart are now nearly level (0.00 Å apart)", "in the first cell, the learned potential slid the contact's top layer out of its crystal's stacking, and DFT left it 0.7 Å out without trying the crystal's own, so the barriers include any change that this makes in the contact", "in the second cell, the slab no longer has its crystal's structure, since two of its planes that were built 0.75 Å apart are now nearly level (0.00 Å apart)", "in the second cell, the learned potential slid the contact's top layer out of its crystal's stacking, and DFT left it 0.7 Å out without trying the crystal's own, so the barriers include any change that this makes in the contact", "in the slab's own method the sheet's conduction edge lies at −0.25 eV from the Fermi level, so with 0.1 eV of smearing electrons enter that band and hold the Fermi level there; the electron barrier uses HSE06's edge with its spin–orbit shift, which lies at −0.16 eV from that one", "a negative electron barrier means that there is none, and its size is overstated, by up to 0.16 eV, since in the slab's own method, which has no spin–orbit coupling, that band begins to fill so much later"]}, "run_times": ["starting structure from the learned potential PET-MAD, 2 runs (114 to 132 atoms): 46 to 54 s each on 16 vCPUs (Intel Xeon).", "r²SCAN+rVV10 relaxation in our DFT code, 2 runs (114 to 132 atoms): 683 to 713 s each on 60 vCPUs (AMD EPYC).", "r²SCAN+rVV10 single point in our DFT code, 2 runs (114 to 132 atoms): 169 to 234 s each on 60 vCPUs (AMD EPYC).", "r²SCAN+rVV10 single points on the whole and its two parts in our DFT code, 2 runs (114 to 132 atoms): 138 to 258 s each on 60 vCPUs (AMD EPYC).", "HSE06 run on the free sheet of BiOI for its spin–orbit shifts, without the coupling, started from r²SCAN, in our DFT code (6 atoms): 30 s on 16 vCPUs (Intel Xeon).", "HSE06 run on the free sheet of BiOI for its spin–orbit shifts, with the coupling, started from r²SCAN, in our DFT code (6 atoms): 369 s on 16 vCPUs (Intel Xeon)."]}